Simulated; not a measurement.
{"formula": "Cr2Ni5Ru", "space_group": "Immm", "property": "plasma frequency and Fermi velocity", "method": {"name": "r²SCAN", "program": "The DFT code and BoltzTraP2 26.3.1", "known_error": "In our tests on 28 metals, its plasma frequencies missed the measured ones by 13% in the median and were mostly too high, most of all in the magnets Fe and FeSn, at 1.7 and 2.6 times the measured."}, "notes": ["BoltzTraP2 interpolated the bands from 865 irreducible k-points. The sums over the Fermi surface are at 300 K, without spin–orbit coupling. The plasma frequency is Drude's, unscreened. All electrons are taken to have one mean free path λ, which isn't calculated. Correlations that make electrons heavier are left out.", "These are the figures of the magnetic order that is given, and can change much with that order.", "The remaining notes are on the crystal's structure and ground state.", "r²SCAN puts the magnetic metals Cr, Fe and Co too low in energy beside many of their compounds, so one that has been made can seem unstable, most of all where that element is among its competing phases.", "r²SCAN can give a metal moments that are too large, or that the real one lacks, and can choose the wrong order."], "caution": "The crystal's structure or ground state is in some doubt; see the notes after the results.", "values": {"plasma_frequency_eV": 4.11, "rms_fermi_velocity_1e5_m_per_s": 2.77, "resistivity_times_mean_free_path_1e-16_ohm_m2": 9.09, "lowest_plasma_frequency_eV": 4.01, "highest_plasma_frequency_eV": 4.17, "resistivity_times_mean_free_path_along_best_axis_1e-16_ohm_m2": 8.85, "resistivity_times_mean_free_path_along_worst_axis_1e-16_ohm_m2": 9.58, "spin_polarisation_of_current_percent": 0}, "structure": {"cell": {"a": 5.033, "b": 5.05, "c": 7.32}, "sites": [["Cr", "2a", 0, 0, 0], ["Cr", "2d", 0.5, 0, 0.5], ["Ni", "2b", 0, 0.5, 0.5], ["Ni", "8k", 0.25, 0.25, 0.25], ["Ru", "2c", 0.5, 0.5, 0]], "relaxed_in": "r²SCAN", "starting_structure": "a calculated one from the Alexandria database"}, "ground_state": {"method": "r²SCAN", "program": "dft", "energy_above_hull_meV_per_atom": 52, "magnetic_order": "ferrimagnetic"}, "notes_on_the_results": {"notes": ["The plasma frequency is 4.17 eV along a, 4.14 along c and 4.01 along b, with a root mean square of 4.11.", "The resistivity times λ is 8.85 × 10⁻¹⁶ Ω m² along c, 8.87 along a and 9.58 along b, with a harmonic mean of 9.09.", "The mean plasma frequency is 2.91 eV for the majority spin and 2.91 eV for the minority spin, which add in squares. In these sums the two spins have 0.42 and 0.56 states per eV and atom, with root-mean-square velocities of 3.00 and 2.58 × 10⁵ m/s. With one relaxation time, the current's spin polarisation is 0%.", "The remaining notes are on the crystal's structure and ground state.", "The ground state leaves out spin–orbit coupling, which is strong on Ru, and can change or remove the moments, and with them the order and any gap."]}, "run_times": {"this_property": ["r²SCAN single point with band energies, 6 runs (8 atoms, 10×10×10 k-mesh, spin-polarised): from 15 s (bands at 343 k-points) to 44 s (bands at 320 k-points) on 16 vCPUs, summing to 2.5 min.", "BoltzTraP2, band interpolation and Boltzmann transport, 3 runs (8 atoms, 23 bands): from 9 s (125 irreducible k-points) to 14 s (865 irreducible k-points) on 4 vCPUs (AMD EPYC), summing to 32 s.", "Together these used 43 vCPU-minutes."]}}